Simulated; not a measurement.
{"material": "amorphous SiO₂/largely crystalline HfO₂ with an oxide layer of 50% Sn and 50% Te", "family": "dipole layers between amorphous silica and largely crystalline hafnia", "design": {"dopant": "Sn", "codopant": "Te", "share": 50}, "added_cations_1e14_per_cm2": {"Sn": 3.63, "Te": 3.63}, "method": "Learned potentials made this structure. NEP89 quenched the two films, and PET-MAD relaxed them, and then, with every mass set to 25 u, melted the middle of the stack at 5000 K, held it at 3200 K for 4.5 ps, cooled it to 1400 K in 9 ps and then to 100 K, and relaxed it. r²SCAN at 500 eV (PAW, Γ point, dipole correction) then relaxed it for up to 12 steps, towards 0.12 eV/Å. Atoms tagged 0 stayed where the potentials put them, and those tagged 2 moved as one body. The undoped stacks' and crystalline oxides' values were calculated beforehand in the DFT code, with the same PAW files. A threshold shift is the vacuum step of a blank, which is the same stack with a layer of HfO₂, less this stack's.", "check_against_measurements": "This method missed its check: for six elements, differences between mean shifts were 0.32 V off, where 0.25 was allowed and predicting no change gives 0.44. That supports a large change's direction, and not its size. The other quantities are unchecked. No measured shift was compared for Sn. No measured shift was compared for Te.", "limits": "There is no silicon channel, gate metal or fixed charge, and the layer was put at the interface by hand. The potentials have no explicit long-range electrostatics. PET-MAD's energies favour large dipoles more than r²SCAN's do, so it probably exaggerates differences between layers. The slab's free faces can set its gap. The melt's height is fixed by an assumed volume for each oxide, which the added thickness mostly repeats.", "note": "This is one small glass. Its step scatters from glass to glass by 0.6 to 1.2 V, depending on the layer, so only the mean of many is a prediction. A state's shares are as the DFT code divides it among the atoms, and another division would give other shares.", "zero_of_the_shifts": "The blank only adds HfO₂ to HfO₂, which should shift nothing, yet its vacuum step lies 0.26 ± 0.05 V from that of the stack with no layer, for an unknown cause. So the zero of these shifts is unsure by about that much, and those from the blank were mostly more negative than the measured ones.", "threshold_shift_of_all_cells_V": {"mean": -0.39, "standard_error": 0.078, "cells": 126, "mean_from_the_stack_with_no_layer": -0.134}, "r2SCAN": {"vacuum_step_hafnia_less_silica_eV": -0.943, "slab_gap_eV": 3.492, "highest_filled_state_shares": {"Si": 0.0, "O": 0.95, "Hf": 0.05, "Te": 0.0, "Sn": 0.0}, "lowest_empty_state_shares": {"Si": 0.03, "O": 0.55, "Hf": 0.04, "Te": 0.03, "Sn": 0.35}, "threshold_shift_V": -1.14, "largest_force_left_eV_per_angstrom": 0.113, "dopants": {"Sn": {"effective_coordination_number": 5.02, "oxygen_bond_angstrom": 2.021, "share_of_its_oxygens_on_Si": 0.42, "share_of_its_oxygens_on_Hf": 0.47}, "Te": {"effective_coordination_number": 3.24, "oxygen_bond_angstrom": 1.929, "share_of_its_oxygens_on_Si": 0.31, "share_of_its_oxygens_on_Hf": 0.46}}, "Si_O_Si_bridges": 41, "oxygens_on_one_Si": 14, "O_O_bonds": 0}, "structure_from_the_learned_potentials": {"cell_angstrom": [10.5, 10.5, 29.0], "elements": "Si Si Si O O Si O Si O O O O O Si O Si O Si O O O Si O O Si O O O O O Si Si Si O Si Si O Si O O O O Si O Si O O O O O Si Si O O O Si Si O O O Si O O Si O O O O O O O O Hf O O O Hf O O O O O O O O O O O Hf Hf O O O O Hf O Hf Hf Hf Hf Hf O O O O Hf O Hf O Hf Hf O O O O Hf O O Hf O Hf Hf Hf O O Hf Hf O Hf Hf O O O O Hf O O O O O O O O O O O O Te Sn Te O O O O O Sn O Te Sn O O Sn O O Te O O O", "tags": "100000100111101010100010000011111100110000011010001111111110111101101000122212212212222111111221112121211212122211211122211221112212212111221221111111111111111111111111", "positions_angstrom": [[5.852, 10.178, 14.44], [4.351, 6.326, 8.658], [2.448, 8.462, 7.81], [2.838, 4.144, 5.97], [7.627, 9.33, 5.112], [5.653, 1.527, 7.559], [5.253, 0.644, 8.854], [7.677, 0.293, 5.806], [6.146, 0.677, 6.24], [10.381, 5.854, 17.939], [2.659, 5.43, 12.549], [6.099, 8.631, 15.041], [3.846, 6.233, 10.206], [7.079, 5.138, 5.912], [0.82, 10.047, 11.121], [1.261, 4.443, 6.219], [2.206, 4.118, 10.241], [0.442, 7.311, 6.16], [5.865, 7.592, 12.57], [1.574, 8.473, 6.426], [0.241, 3.421, 5.418], [9.214, 2.897, 5.735], [9.083, 4.887, 15.932], [8.537, 1.519, 5.076], [8.112, 7.9, 5.742], [5.745, 7.101, 8.5], [7.882, 7.853, 7.363], [10.353, 6.924, 7.611], [0.399, 5.93, 9.9], [3.153, 0.9, 10.286], [9.855, 6.917, 9.173], [0.891, 8.514, 10.615], [8.701, 5.528, 14.454], [1.235, 7.664, 11.928], [7.291, 6.694, 8.352], [4.309, 4.074, 6.648], [5.721, 10.152, 12.796], [7.836, 3.009, 13.083], [3.362, 9.729, 8.158], [4.557, 2.524, 6.96], [8.149, 4.062, 5.35], [8.451, 0.153, 7.224], [8.473, 1.536, 8.092], [9.899, 8.284, 10.025], [4.048, 10.304, 9.504], [7.405, 5.312, 7.504], [1.759, 8.325, 9.279], [3.285, 7.091, 7.724], [7.002, 2.208, 8.162], [9.685, 7.836, 5.308], [4.876, 8.865, 12.181], [9.579, 2.308, 10.709], [8.322, 6.463, 9.535], [5.815, 4.784, 16.585], [10.063, 3.552, 9.802], [8.622, 1.043, 15.174], [6.139, 7.233, 14.142], [9.074, 1.24, 9.578], [3.576, 8.73, 13.12], [4.376, 4.826, 8.083], [3.26, 5.015, 11.132], [4.492, 0.203, 15.072], [4.626, 4.088, 11.359], [0.824, 4.447, 9.436], [0.984, 4.418, 7.839], [4.584, 9.193, 10.605], [4.908, 6.299, 14.652], [9.368, 2.627, 7.332], [8.556, 1.406, 16.696], [7.318, 6.586, 5.177], [1.026, 5.926, 5.582], [5.529, 4.662, 5.722], [1.106, 10.092, 19.707], [3.748, 6.555, 22.102], [6.236, 1.309, 23.861], [3.749, 10.055, 22.104], [6.064, 3.002, 19.743], [6.278, 6.556, 21.904], [1.031, 6.551, 21.925], [3.798, 3.033, 15.862], [6.235, 4.806, 23.859], [3.436, 1.301, 23.922], [7.201, 3.208, 17.966], [8.676, 8.303, 23.925], [0.99, 4.802, 23.881], [6.236, 8.312, 23.854], [9.005, 3.048, 22.11], [7.172, 0.398, 14.898], [8.841, 1.252, 18.616], [7.14, 8.439, 17.344], [5.314, 8.234, 20.198], [0.133, 4.894, 20.328], [1.868, 5.612, 15.296], [6.278, 10.062, 21.9], [2.287, 6.552, 23.505], [1.886, 3.897, 18.102], [6.103, 6.329, 19.792], [2.445, 2.043, 17.051], [10.123, 1.3, 22.405], [2.868, 9.472, 14.917], [7.528, 10.053, 23.489], [1.954, 1.496, 18.972], [1.032, 10.053, 21.924], [3.493, 7.98, 16.246], [9.731, 3.168, 18.523], [2.287, 3.051, 23.504], [7.498, 4.772, 19.911], [10.12, 4.8, 22.407], [7.337, 1.384, 19.915], [7.528, 6.553, 23.492], [2.287, 10.052, 23.505], [9.005, 10.051, 22.108], [8.89, 8.435, 16.516], [2.003, 0.052, 16.399], [6.28, 3.051, 21.902], [0.867, 3.06, 19.728], [1.478, 0.095, 13.555], [5.317, 9.556, 17.922], [7.528, 3.049, 23.491], [3.436, 8.302, 23.921], [4.867, 4.805, 22.386], [3.561, 8.348, 18.366], [8.494, 4.831, 18.181], [1.032, 3.046, 21.923], [3.751, 3.054, 22.106], [0.914, 6.674, 19.597], [5.972, 10.225, 19.743], [1.124, 8.283, 14.874], [4.866, 8.306, 22.383], [4.868, 1.305, 22.385], [4.911, 1.34, 20.327], [0.991, 8.304, 23.882], [8.674, 4.799, 23.923], [0.35, 2.131, 11.691], [10.121, 8.303, 22.407], [4.964, 4.756, 20.204], [7.719, 9.744, 18.709], [0.034, 8.346, 20.301], [0.992, 1.304, 23.882], [8.678, 1.299, 23.924], [10.275, 1.293, 20.283], [9.006, 6.552, 22.113], [3.434, 4.804, 23.92], [6.222, 2.598, 13.21], [1.365, 8.394, 18.084], [3.016, 9.686, 19.659], [7.585, 6.714, 14.6], [4.155, 5.963, 16.395], [1.386, 6.564, 13.591], [5.046, 2.276, 11.727], [10.008, 6.026, 13.692], [2.841, 6.698, 19.28], [7.61, 6.764, 18.384], [8.263, 2.769, 11.556], [10.312, 10.45, 18.134], [1.94, 1.055, 11.857], [0.924, 2.718, 16.002], [5.635, 2.867, 16.458], [0.214, 9.205, 16.613], [5.197, 6.924, 17.811], [3.502, 1.992, 12.76], [0.676, 4.598, 16.529], [4.775, 2.454, 18.105], [7.878, 4.561, 13.451], [10.161, 9.676, 13.143], [8.918, 0.316, 12.515], [9.84, 10.441, 15.024], [8.736, 2.339, 14.234]]}, "structure_after_r2SCAN": {"cell_angstrom": [10.5, 10.5, 29.0], "elements": "Si Si Si O O Si O Si O O O O O Si O Si O Si O O O Si O O Si O O O O O Si Si Si O Si Si O Si O O O O Si O Si O O O O O Si Si O O O Si Si O O O Si O O Si O O O O O O O O Hf O O O Hf O O O O O O O O O O O Hf Hf O O O O Hf O Hf Hf Hf Hf Hf O O O O Hf O Hf O Hf Hf O O O O Hf O O Hf O Hf Hf Hf O O Hf Hf O Hf Hf O O O O Hf O O O O O O O O O O O O Te Sn Te O O O O O Sn O Te Sn O O Sn O O Te O O O", "tags": "100000100111101010100010000011111100110000011010001111111110111101101000122212212212222111111221112121211212122211211122211221112212212111221221111111111111111111111111", "positions_angstrom": [[5.743, 10.454, 14.323], [4.351, 6.326, 8.658], [2.448, 8.462, 7.81], [2.838, 4.144, 5.97], [7.627, 9.33, 5.112], [5.653, 1.527, 7.559], [5.272, 0.643, 8.84], [7.677, 0.293, 5.806], [6.146, 0.677, 6.24], [10.247, 6.298, 17.743], [2.412, 5.697, 12.445], [5.986, 8.929, 14.972], [3.782, 6.315, 10.174], [7.079, 5.138, 5.912], [0.762, 10.315, 10.864], [1.261, 4.443, 6.219], [2.156, 4.168, 10.244], [0.442, 7.311, 6.16], [5.78, 7.812, 12.529], [1.574, 8.473, 6.426], [0.241, 3.421, 5.418], [9.214, 2.897, 5.735], [8.95, 5.153, 15.817], [8.537, 1.519, 5.076], [8.112, 7.9, 5.742], [5.745, 7.101, 8.5], [7.882, 7.853, 7.363], [10.353, 6.924, 7.611], [0.388, 5.994, 9.915], [3.15, 1.045, 10.173], [9.844, 6.97, 9.166], [0.794, 8.752, 10.507], [8.51, 5.817, 14.387], [1.056, 8.03, 11.915], [7.291, 6.694, 8.352], [4.309, 4.074, 6.648], [5.624, 10.374, 12.682], [7.707, 3.322, 12.972], [3.362, 9.729, 8.158], [4.557, 2.524, 6.96], [8.149, 4.062, 5.35], [8.451, 0.153, 7.224], [8.473, 1.536, 8.092], [9.834, 8.405, 9.902], [4.015, 10.382, 9.463], [7.405, 5.312, 7.504], [1.723, 8.356, 9.259], [3.285, 7.091, 7.724], [7.002, 2.208, 8.162], [9.685, 7.836, 5.308], [4.785, 9.06, 12.126], [9.483, 2.41, 10.726], [8.323, 6.487, 9.537], [5.526, 5.128, 16.217], [9.986, 3.616, 9.739], [8.468, 1.402, 15.083], [5.956, 7.5, 14.117], [9.025, 1.306, 9.6], [3.47, 8.994, 13.044], [4.376, 4.826, 8.083], [3.122, 5.168, 11.128], [4.384, 0.484, 14.946], [4.491, 4.3, 11.488], [0.766, 4.496, 9.43], [0.984, 4.418, 7.839], [4.505, 9.27, 10.551], [4.601, 6.719, 14.542], [9.368, 2.627, 7.332], [8.243, 1.775, 16.591], [7.318, 6.586, 5.177], [1.026, 5.926, 5.582], [5.529, 4.662, 5.722], [0.94, 10.47, 19.548], [3.51, 6.96, 21.918], [5.997, 1.714, 23.677], [3.51, 10.46, 21.92], [5.858, 3.426, 19.571], [6.04, 6.961, 21.72], [0.793, 6.956, 21.741], [3.635, 3.246, 15.652], [5.996, 5.212, 23.675], [3.198, 1.707, 23.738], [6.969, 3.861, 17.862], [8.437, 8.708, 23.741], [0.752, 5.207, 23.698], [5.997, 8.717, 23.67], [8.767, 3.454, 21.926], [7.095, 0.669, 14.678], [8.674, 1.538, 18.48], [6.996, 8.771, 17.214], [5.08, 8.614, 20.012], [-0.288, 5.29, 20.049], [1.656, 5.926, 15.182], [6.039, 10.467, 21.716], [2.049, 6.958, 23.321], [1.684, 4.267, 17.946], [5.912, 6.711, 19.644], [2.257, 2.38, 16.876], [9.884, 1.705, 22.221], [2.742, 9.79, 14.798], [7.29, 10.459, 23.305], [1.751, 1.87, 18.814], [0.794, 10.459, 21.74], [3.29, 8.337, 16.149], [9.578, 3.452, 18.315], [2.049, 3.456, 23.32], [7.313, 5.187, 19.962], [9.882, 5.205, 22.223], [7.125, 1.796, 19.693], [7.29, 6.958, 23.308], [2.049, 10.458, 23.321], [8.766, 10.456, 21.924], [8.728, 8.821, 16.361], [1.855, 0.403, 16.237], [6.042, 3.457, 21.718], [0.684, 3.424, 19.55], [1.345, 0.329, 13.375], [5.168, 9.902, 17.753], [7.29, 3.455, 23.307], [3.197, 8.708, 23.737], [4.628, 5.21, 22.202], [3.411, 8.705, 18.248], [8.461, 5.217, 18.356], [0.794, 3.452, 21.739], [3.512, 3.459, 21.922], [0.721, 7.089, 19.416], [5.774, 10.628, 19.566], [0.939, 8.62, 14.758], [4.627, 8.712, 22.199], [4.63, 1.71, 22.201], [4.706, 1.741, 20.139], [0.753, 8.709, 23.698], [8.436, 5.205, 23.739], [0.311, 2.399, 11.681], [9.883, 8.708, 22.223], [4.742, 5.159, 20.014], [7.553, 10.094, 18.59], [-0.182, 8.743, 20.117], [0.754, 1.709, 23.698], [8.44, 1.704, 23.74], [10.08, 1.664, 20.109], [8.767, 6.957, 21.929], [3.196, 5.209, 23.736], [6.123, 2.825, 13.111], [1.205, 8.769, 17.964], [2.852, 10.1, 19.468], [7.341, 6.926, 14.665], [3.924, 6.297, 16.286], [1.164, 6.849, 13.497], [4.968, 2.495, 11.637], [9.753, 6.418, 13.577], [2.651, 7.063, 19.15], [7.467, 7.128, 18.301], [8.167, 3.068, 11.46], [10.158, 10.8, 17.942], [1.869, 1.276, 11.676], [0.739, 3.045, 15.85], [5.454, 3.239, 16.283], [0.072, 9.524, 16.457], [5.034, 7.238, 17.638], [3.448, 2.089, 12.641], [0.441, 4.917, 16.396], [4.597, 2.884, 17.934], [7.692, 4.87, 13.351], [10.029, 10.025, 13.045], [8.939, 0.711, 12.233], [9.724, 10.849, 14.898], [8.627, 2.66, 14.109]]}, "run_times": ["melt and quench of 2 cells with the learned potential PET-MAD, 64 runs (168 atoms): 2,907 to 5,144 s each on 4 vCPUs (AMD EPYC).", "r²SCAN relaxation, 128 runs (168 atoms): 144 to 926 s each on 16 vCPUs (AMD EPYC, Intel Xeon).", "HSE06 single point, 4 runs (168 atoms): 432 to 620 s each on 16 vCPUs (AMD EPYC)."]}